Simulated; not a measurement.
{"formula": "Cu2ZnSnTe2Se2", "space_group": "C2", "property": "Seebeck coefficient against doping and temperature", "of": {"carriers": "holes"}, "method": {"name": "Boltzmann equation at a constant relaxation time, on HSE06's bands with spin–orbit coupling, as our own script fitted them to its levels and r²SCAN's", "program": "The DFT code and BoltzTraP2 26.3.1", "known_error": "In our tests on five undoped semimetals at 300 K, it had the wrong sign in two, and missed the measured coefficients by 8 to 79 μV/K, while it gave another, Fe₂VAl, a false gap of about 1 eV. In later tests with the DFT code on ScAs and WSi₂, whose bands overlap by over 1 eV, it had the right signs, and missed their small coefficients by up to 7 μV/K. In our tests on 16 doped crystals with gaps under 1 eV in r²SCAN, it missed 66 measured coefficients by 20 μV/K in the median, and nine in ten by under 70."}, "notes": ["BoltzTraP2 interpolated the bands from 442 k-points that symmetry leaves distinct, and misses further points near the edges by about 2 meV.", "The undoped values hang on the gap, and the coefficient above all on the assumption that electrons and holes have the same relaxation time. At 300 K they hold only for a perfect crystal, since a real one's defects can outnumber so few carriers. At 300 K the coefficient can be tens of μV/K off, since the sums count no state over 18 kT from the Fermi level.", "Each mass is that of one parabolic band with as many holes and the same conductivity or Seebeck coefficient. Those are of the holes alone, and count the undoped crystal's own among them.", "The values without an axis are for grains of all orientations side by side. In so low a symmetry the axes are the conductivity's principal ones, which are found anew at each doping and temperature.", "While one sign of carrier conducts, the coefficient depends on how the relaxation time changes with energy, and not on its length. The second set of values has scattering in proportion to the density of states, which in doped crystals missed measurements by more, nearly always falling short, and sometimes had the wrong sign.", "Doping only moves the Fermi level in the static crystal's bands, which is crude at 10²¹ per cm³. Phonon drag and polarons are left out, and whether the crystal can be so doped or so heated isn't calculated.", "The remaining notes are on the crystal's structure and ground state.", "r²SCAN+rVV10 puts Cu's and Ag's filled d levels too high, so such a compound's gap is typically 0.6 to 1.1 eV too narrow, and can close."], "caution": "Some of these results are doubtful; see the notes after them.", "structure": {"cell": {"a": 13.128, "b": 5.882, "c": 5.869, "beta": 116.36}, "sites": [["Cu", "4c", 0.25, 0, 0.2766], ["Zn", "2a", 0, 0.5186, 0], ["Sn", "2b", 0, 0.9775, 0.5], ["Te", "4c", 0.1383, 0.2591, 0.8968], ["Se", "4c", 0.1333, 0.7389, 0.3715]], "relaxed_in": "r²SCAN+rVV10", "starting_structure": "a calculated one from the Open Quantum Materials Database"}, "values": {"net_doping_per_cm3": [1e+18, 1e+19, 1e+20, 1e+21], "seebeck_coefficient_microvolt_per_K": {"300 K": [421, 236, 100, 37], "600 K": [491, 352, 180, 75], "900 K": [-45, 366, 243, 110]}, "seebeck_coefficient_with_scattering_by_density_of_states_microvolt_per_K": {"300 K": [335, 151, 48, 11], "600 K": [197, 255, 103, 24], "900 K": [-253, 122, 149, 39]}, "seebeck_coefficient_by_axis_microvolt_per_K": {"best conducting": {"300 K": [412, 226, 94, 35], "600 K": [489, 341, 171, 70], "900 K": [-24, 362, 232, 104]}, "second": {"300 K": [423, 237, 100, 40], "600 K": [489, 354, 182, 79], "900 K": [-69, 365, 246, 113]}, "third": {"300 K": [440, 255, 109, 38], "600 K": [499, 370, 193, 76], "900 K": [-45, 375, 254, 112]}}, "conductivity_over_relaxation_time_1e18_per_ohm_m_s": {"300 K": [0.06, 0.58, 4.9, 40], "600 K": [0.053, 0.5, 4.6, 39], "900 K": [0.23, 0.49, 4.3, 38]}, "conductivity_over_relaxation_time_by_axis_1e18_per_ohm_m_s": {"best conducting": {"300 K": [0.085, 0.81, 6.3, 44], "600 K": [0.069, 0.65, 5.7, 43], "900 K": [0.26, 0.6, 5.2, 42]}, "second": {"300 K": [0.058, 0.56, 4.8, 41], "600 K": [0.053, 0.49, 4.6, 40], "900 K": [0.24, 0.49, 4.4, 39]}, "third": {"300 K": [0.036, 0.36, 3.6, 34], "600 K": [0.038, 0.36, 3.5, 33], "900 K": [0.18, 0.38, 3.5, 32]}}, "undoped_seebeck_coefficient_microvolt_per_K": {"300 K": -516, "600 K": -260, "900 K": -168}, "undoped_seebeck_coefficient_with_scattering_by_density_of_states_microvolt_per_K": {"300 K": -822, "600 K": -404, "900 K": -269}, "undoped_seebeck_coefficient_by_axis_microvolt_per_K": {"best conducting": {"300 K": -422, "600 K": -221, "900 K": -154}, "second": {"300 K": -540, "600 K": -280, "900 K": -190}, "third": {"300 K": -624, "600 K": -291, "900 K": -160}}, "undoped_conductivity_over_relaxation_time_1e18_per_ohm_m_s": {"300 K": 5.7e-05, "600 K": 0.024, "900 K": 0.25}, "undoped_conductivity_over_relaxation_time_by_axis_1e18_per_ohm_m_s": {"best conducting": {"300 K": 6.8e-05, "600 K": 0.028, "900 K": 0.28}, "second": {"300 K": 5.9e-05, "600 K": 0.025, "900 K": 0.26}, "third": {"300 K": 4.5e-05, "600 K": 0.019, "900 K": 0.2}}, "undoped_carriers_of_each_sign_per_cm3": {"300 K": 200000000000000.0, "600 K": 1.2e+17, "900 K": 1.6e+18}, "fermi_level_below_the_valence_band_top_eV": {"300 K": [-0.06, 0.01, 0.11, 0.37], "600 K": [-0.19, -0.06, 0.08, 0.36], "900 K": [-0.28, -0.16, 0.03, 0.34]}, "conductivity_mass_in_electron_masses": {"300 K": [0.47, 0.49, 0.57, 0.71], "600 K": [0.56, 0.57, 0.61, 0.72], "900 K": [0.62, 0.62, 0.65, 0.75]}, "seebeck_mass_in_electron_masses": {"300 K": [0.57, 0.6, 0.77, 1.3], "600 K": [0.76, 0.77, 0.87, 1.3], "900 K": [0.92, 0.93, 0.99, 1.3]}, "highest_power_factor_over_relaxation_time_1e10_W_per_m_K2_s": {"300 K": 5.8, "600 K": 22, "900 K": 45}, "doping_at_that_power_factor_per_cm3": {"300 K": 6e+20, "600 K": 1e+21, "900 K": 1e+21}, "seebeck_coefficient_at_that_power_factor_microvolt_per_K": {"300 K": 48, "600 K": 75, "900 K": 110}, "with_a_coefficient_of_at_least_100_microvolt_per_K": {"highest_power_factor_over_relaxation_time_1e10_W_per_m_K2_s": {"300 K": 4.9, "600 K": 20}, "doping_at_that_power_factor_per_cm3": {"300 K": 8e+19, "600 K": 5e+20}, "seebeck_coefficient_at_that_power_factor_microvolt_per_K": {"300 K": 111, "600 K": 101}}, "gap_of_these_bands_eV": 0.5}, "ground_state": {"method": "r²SCAN+rVV10", "program": "dft", "energy_above_hull_meV_per_atom": 36, "magnetic_order": "none"}, "notes_on_the_results": {"notes": ["The bands are r²SCAN's, corrected by a fit to HSE06's own levels at 51 k-points. Near the edges the fit misses a point that is left out of it by about 10 meV, on average.", "The bands have a gap of 0.50 eV, against a gap of 0.04 eV in r²SCAN with spin–orbit coupling. HSE06 was made self-consistent on a thin k-mesh, which can widen a narrow gap by about 0.05 eV.", "Within 0.3 eV of their top, the valence bands have maxima at Γ (one valley).", "The undoped crystal's own electrons and holes change the coefficient by 10 μV/K or more up to 10¹⁸ per cm³ at 600 K and up to 10¹⁹ at 900 K, and the second set's often at heavier doping and lower temperature too. Those values, of which some even have their sign reversed, hang on the gap, and on giving electrons and holes the same relaxation time.", "The highest power factor is sought among the dopings of 10¹⁷ to 10²¹ per cm³ that give the coefficient the carriers' own sign, and leave the Fermi level within 0.5 eV of the gap. At 600 and 900 K it is still rising at one of those limits. At 300 and 600 K its coefficient is under 100 μV/K in size, so the carriers' own conduction of heat would leave a poor thermoelectric."]}, "run_times": {"this_property": ["r²SCAN single point (8 atoms, 48 k-points): 9 s on 4 vCPUs (AMD EPYC).", "r²SCAN single point (8 atoms, 432 k-points): 16 s on 16 vCPUs (AMD EPYC).", "r²SCAN single point with band energies (8 atoms, 245 k-points, bands at 282 k-points): 23 s on 16 vCPUs (AMD EPYC).", "r²SCAN single point with band energies, 2 runs (8 atoms, 245 k-points, bands at 5 k-points): 15 to 18 s each on 4 vCPUs (AMD EPYC).", "r²SCAN+SOC single point with band energies, 10 runs (8 atoms, 245 k-points): from 46 s (bands at 7 k-points) to 68 s (bands at 82 k-points) on 16 vCPUs (AMD EPYC), summing to 9.4 min.", "Gaussian-process model of a hybrid's correction to the bands, 4 runs: 2 s each on 4 vCPUs (AMD EPYC), summing to 8 s.", "HSE06+SOC single point with band energies, 3 runs (8 atoms, 16 k-points, light settings): from 3.3 min (bands at 13 k-points) to 4.2 min (bands at 18 k-points) on 16 vCPUs (AMD EPYC), summing to 11 min.", "BoltzTraP2, band interpolation and Boltzmann transport (8 atoms, 8 bands, 442 irreducible k-points): 20 s on 4 vCPUs (AMD EPYC).", "BoltzTraP2, band interpolation and search for valleys (8 atoms, 8 bands, 442 irreducible k-points): 18 s on 4 vCPUs (AMD EPYC).", "Together these used 5.8 vCPU-hours."]}}